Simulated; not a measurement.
{"formula": "KNdTe2", "space_group": "R-3m", "property": "infrared spectrum", "method": {"name": "r²SCAN+rVV10, from the harmonic vibrations at Γ and the Born charges, with the response to a field in r²SCAN", "program": "our DFT code", "known_error": "In our tests of r²SCAN on 200 measured infrared and Raman lines of 41 crystals, half of the frequencies were within 1.6% and nine in ten within 7%, soft ones worst, but no intensity was compared with a measurement; none of those tests used our PAW files with 4f in the core."}, "notes": ["By symmetry, the optical modes are A1g + Eg, seen in Raman spectra alone; and 2A2u + 2Eu, seen in infrared spectra alone.", "Only a few kinds of bond are examined in naming a mode's motion, so it may also stretch others.", "The lines are at their harmonic, transverse frequencies. Stability away from Γ wasn't calculated. Intensities are areas, averaged over directions and for a mole of the formula as it's written. A relative one has the largest as 100, and is null where symmetry forbids the line. Brackets give the direction of the field that is absorbed. Only the main shares of the kinetic energy are given.", "The values leave out spin–orbit coupling.", "The remaining notes are on the crystal's structure and ground state.", "Nd is calculated as trivalent, with its 4f electrons held in the core, so their moment and levels are left out. Its PAW file is pslibrary's, regenerated with an added f projector that was set by agreement with VASP.", "The gap in r²SCAN+rVV10 is typically 20 to 30% too narrow, by our tests.", "With spin–orbit coupling a gap in r²SCAN+rVV10 is usually too narrow, so it needn't be nearer the real one than the gap without.", "The ground state's values with spin–orbit coupling are our DFT code's without it, plus the changes that VASP finds in r²SCAN, since our DFT code can't add it with our PAW files that hold 4f electrons in the core."], "caution": "The crystal's structure or ground state is in some doubt; see the notes after the results.", "values": {"infrared_active_lines": 4, "strongest_line_cm-1": 113, "its_intensity_km_per_mol": 454, "total_intensity_km_per_mol": 726, "highest_polar_longitudinal_frequency_cm-1": 168, "lines": [{"frequency_cm-1": 92, "symmetry": "Eu (⊥ c)", "relative_intensity": 27, "raman_active": false, "kinetic_energy": "Nd 48%, K 45%"}, {"frequency_cm-1": 94, "symmetry": "Eg", "relative_intensity": null, "raman_active": true, "kinetic_energy": "Te 100%"}, {"frequency_cm-1": 113, "symmetry": "Eu (⊥ c)", "relative_intensity": 100, "raman_active": false, "kinetic_energy": "K 46%, Te 35%, Nd 19%"}, {"frequency_cm-1": 115, "symmetry": "A1g", "relative_intensity": null, "raman_active": true, "kinetic_energy": "Te 100%"}, {"frequency_cm-1": 131, "symmetry": "A2u (∥ c)", "relative_intensity": 31, "raman_active": false, "kinetic_energy": "K 71%, Te 24%"}, {"frequency_cm-1": 151, "symmetry": "A2u (∥ c)", "relative_intensity": 2, "raman_active": false, "kinetic_energy": "Nd 62%, K 20%, Te 18%", "motion": "stretches Nd–Te"}]}, "structure": {"cell": {"a": 4.583, "c": 24.335}, "sites": [["K", "3a", 0, 0, 0], ["Nd", "3b", 0, 0, 0.5], ["Te", "6c", 0, 0, 0.2395]], "relaxed_in": "r²SCAN+rVV10", "starting_structure": "a measured one from the Crystallography Open Database"}, "ground_state": {"method": "r²SCAN+rVV10", "program": "our DFT code", "energy_above_hull_meV_per_atom": 0, "magnetic_order_without_4f_moments": "none"}, "notes_on_the_results": {"notes": ["The Born charges, as means over directions and each element's atoms, are 1.25 for K, 3.68 for Nd and −2.46 for Te. A line's dipole needn't follow from the mean Born charges, since their principal values run from 0.99 to 1.76 for K, from 1.79 to 4.62 for Nd and from −2.81 to −1.78 for Te.", "The remaining notes are on the crystal's structure and ground state.", "The ground state's band edges weren't searched for again with spin–orbit coupling, so its gap with that may be too wide."]}, "run_times": {"this_property": ["Our DFT code, r²SCAN+rVV10 finite-difference Γ-point phonons with their ground state (4 atoms, 108 k-points): 56 s on 16 vCPUs (AMD EPYC).", "Our DFT code, r²SCAN DFPT permittivity and Born charges with their ground state (4 atoms, 108 k-points, 864-point k-mesh for the field's response in a reduced basis, 1,176-point k-mesh for the sum of the electric susceptibility): 4.2 min on 4 vCPUs (AMD EPYC).", "Together these used 32 vCPU-minutes."]}}